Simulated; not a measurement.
{"molecule": "InMe2(OH2)", "what": "The cross section and rate for the ionisation of aquadimethylindium by electrons, with its polarisability, in the gas", "formula": "C2H8InO", "ligands": {"Me": "methyl", "OH2": "aqua"}, "about": "Each species is calculated as one molecule in vacuum, in its lowest form found. Molecules are chosen to fill series, and some have never been made.", "series": ["The ions of MMe2(OH2), in the gas", "The ions of In(OH2)X2, in the gas", "The ions of InMe2L (L neutral), in the gas", "The ions of InMeₙ(OH2), in the gas"], "method": {"structure": "The lowest form found of the neutral, a doublet, from starts that the learned potential OrbMol-v2 proposed. It was relaxed in ωB97X-D3(BJ), in PySCF.", "cross_section": "The binary-encounter-Bethe (BEB) model of Kim and Rudd (Phys. Rev. A 50, 3954), a formula with no fitted constant, on the binding and kinetic energies of Hartree–Fock orbitals from PySCF 2.15.1. Those are in def2-TZVP. The level with the largest share (100%) of the orbital that ωB97X-D3(BJ)'s ion lacks is moved to ωB97M-V's vertical ionisation energy, as is any that lies above that, and the others keep Hartree–Fock's energies, which are often too deep. The rates depend strongly on those levels, so they're rougher than the peak. It's the total over all the ions that a collision gives, but leaves out excitation followed by autoionisation. Orbitals of like energies are listed together. Atoms beyond Ne have that basis uncontracted, and SBKJC core potentials, after Huo and Kim (Chem. Phys. Lett. 319, 576). Ionisation from those cores is left out.", "on_G₀W₀'s_levels": "The same sum, on ωB97X-D3(BJ)'s orbitals in that basis, with their binding energies from PySCF's G₀W₀ (density-fitted, by analytic continuation), and with no level moved. Each estimates a band of the photoelectron spectrum, without spin–orbit coupling, though beyond about 20 eV a real band often breaks up into satellites. Levels that DFT puts deeper than 40 eV only keep DFT's energies, and are marked so. A level's make-up is Löwdin's, in the free atoms' orbitals. Each spin has levels of its own, which only roughly stand for the ion's multiplets.", "dipole_and_polarisability": "ωB97M-V without its VV10 term, in PySCF, with all electrons in x2c-TZVPPall and diffuse functions. The polarisability is the electronic part alone, from the dipole in small static fields."}, "checks_against_measurements": ["On 13 measured peak cross sections of main-group molecules (etchants, CO2 and halides of Si, Ga, Ge and Sn), BEB on Hartree–Fock's levels is off by a mean of 1.54 Å² (20.6%), and it misses the limits that were set beforehand (20% in values, 50% in their differences, and 85% of those with the right sign). Its mean signed error is -9.8%, and its largest is 3.71 Å². Its differences between related molecules are 38% off, and 10 of the 11 that are clearly not zero have the right sign. On those 13, BEB on G₀W₀'s levels is off by 22.7%, and misses the limits too. On 7 more (alcohols, oxides of nitrogen and C2H2), which are too few to judge, the two are off by 12.5% and 20.6%, or 16.1% and 19.5% with a rough value for SiMe4.", "The rates, and the cross sections away from the peak, aren't checked.", "On 240 measured photoelectron bands up to 20 eV, of 50 small closed-shell molecules with no metal (matched in order), G₀W₀ is off by a mean of 0.24 eV (1.6%) and at most 1.0 eV, which passes the limit of 3% that was set beforehand. On 58 measured first bands of closed shells, many with heavy atoms, G₀W₀ is off by a mean of 0.15 eV (1.3%) and at most 0.5 eV, which passes the limit of 3% that was set beforehand. Radicals' aren't checked.", "On 16 measured polarisabilities (of hydrides, halides, three metallocenes and OsO4), ωB97M-V is off by a mean of 0.31 Å³ (3.6%), which passes the limit of 6% that was set beforehand, as do its trends. It had no case like this one, so this counts as unchecked."], "vertical_ionisation_energy_eV": {"ωB97M-V": 6.42, "PBE0-D3(BJ)": 6.4, "r²SCAN-D4": 6.46, "B2GP-PLYP-D3(BJ)": 6.38, "CCSD(T)": 6.4}, "Hartree–Fock_orbitals_[binding_eV,kinetic_eV,electrons]": [[6.8, 20.6, 1, "moved to the ionisation energy"], [9.0, 29.8, 1], [9.9, 31.1, 1], [11.7, 28.0, 1], [12.7, 29.3, 1], [14.3, 26.2, 7], [14.5, 25.9, 1], [15.6, 55.3, 2], [17.3, 57.0, 2], [20.8, 49.0, 2], [24.1, 41.0, 3], [24.5, 40.5, 1], [27.0, 118.7, 10], [38.0, 71.4, 2], [96.3, 89.6, 6], [143.6, 59.7, 2], [304.4, 436.0, 4], [560.8, 794.4, 2]], "BEB_cross_section_Å²": {"8 eV": 0.403, "10 eV": 0.963, "12 eV": 1.66, "15 eV": 2.86, "20 eV": 5.52, "30 eV": 9.17, "50 eV": 12.3, "70 eV": 13.0, "100 eV": 12.6, "200 eV": 10.2, "500 eV": 6.13, "1000 eV": 3.77}, "its_peak": {"eV": 74, "Å²": 13.0}, "BEB_rate_coefficient_for_Maxwellian_electrons_m³_per_s": {"kT = 2 eV": {"value": 1.1e-15, "with_the_methods'_highest_and_lowest_ionisation_energies": [1.1e-15, 1.2e-15]}, "kT = 3 eV": {"value": 5.4e-15, "with_the_methods'_highest_and_lowest_ionisation_energies": [5.3e-15, 5.5e-15]}, "kT = 5 eV": {"value": 2.4e-14, "with_the_methods'_highest_and_lowest_ionisation_energies": [2.4e-14, 2.4e-14]}, "kT = 10 eV": {"value": 1e-13, "with_the_methods'_highest_and_lowest_ionisation_energies": [1e-13, 1e-13]}}, "on_G₀W₀'s_levels": {"G₀W₀_levels_[binding_eV,kinetic_eV,electrons,make-up]": [[6.5, 23.1, 1, "40% In 5p, 26% In 5s"], [8.7, 31.1, 1, "76% C 2p"], [9.2, 32.3, 1, "78% C 2p"], [11.3, 35.4, 1, "44% C 2p, 28% In 5s"], [11.9, 40.5, 1, "34% C 2p, 34% O 2p"], [13.3, 37.5, 1, "37% C 2p, 32% O 2p"], [13.4, 31.8, 1, "45% C 2p, 26% H 1s"], [13.5, 26.6, 5, "58% C 2p, 38% H 1s"], [13.6, 27.5, 1, "55% C 2p, 36% H 1s"], [14.0, 41.0, 2, "46% O 2p, 30% C 2p"], [15.8, 56.8, 2, "78% O 2p"], [19.8, 50.1, 2, "69% O 2p, 28% H 1s"], [21.3, 47.7, 4, "42% C 2s, 36% H 1s"], [23.4, 104.4, 2, "84% In 4d"], [23.4, 117.2, 8, "96% In 4d"], [33.4, 71.8, 2, "70% O 2s, 25% H 1s"], [84.1, 89.9, 6, "100% In 4p", "DFT's"], [127.2, 60.5, 2, "99% In 4s", "DFT's"], [278.6, 435.5, 4, "99% C 1s", "DFT's"], [524.2, 793.8, 2, "100% O 1s", "DFT's"]], "BEB_cross_section_Å²": {"8 eV": 0.332, "10 eV": 0.943, "12 eV": 1.66, "15 eV": 3.2, "20 eV": 6.12, "30 eV": 10.3, "50 eV": 13.7, "70 eV": 14.3, "100 eV": 13.9, "200 eV": 11.2, "500 eV": 6.75, "1000 eV": 4.15}, "its_peak": {"eV": 72, "Å²": 14.3}, "BEB_rate_coefficient_for_Maxwellian_electrons_m³_per_s": {"kT = 2 eV": 1.1e-15, "kT = 3 eV": 5.5e-15, "kT = 5 eV": 2.6e-14, "kT = 10 eV": 1.1e-13}, "agreement": "Its first level, at 6.54 eV, is 2% above ωB97M-V's vertical ionisation energy. Its peak is 11% above that on Hartree–Fock's levels, and its rate at kT = 3 eV is 3% above theirs."}, "in_ωB97M-V": {"dipole_moment_D": 2.53, "mean_polarisability_Å³": 13.1}, "atoms_in_ωB97X-D3(BJ)_Å": "In 0.000 0.000 0.000; C 0.584 0.743 1.983; H 0.036 0.222 2.772; H 1.659 0.599 2.135; H 0.366 1.810 2.072; C 1.545 -0.100 -1.559; H 1.515 0.798 -2.181; H 1.391 -0.963 -2.211; H 2.538 -0.165 -1.103; O 0.872 -2.342 0.813; H 1.629 -2.539 0.251; H 1.224 -2.210 1.700", "run_times": ["ωB97X-D3(BJ) relaxations of a neutral species, with its vibrations, and its single points in four functionals and with spin–orbit coupling, and its ions at that structure, its Hartree–Fock orbitals and its dipole in small fields, in PySCF (12 atoms): 1,071 s on 4 vCPUs (Intel Xeon).", "ωB97X-D3(BJ) single points of a neutral and its cation, with the neutral's Hartree–Fock orbitals and G0W0 levels, in PySCF (12 atoms): 63 s on 4 vCPUs (Intel Xeon)."]}